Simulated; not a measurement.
{"series": "A free film of polar orthorhombic (Pca2₁) Hf0.5Zr0.5O2 with (111) faces, 6 layers of cations thick, at its crystal's own lattice", "what_changes": "what cancels the polarisation's bound charge", "about": "These values are gathered from the members' own records, and the series may have further members that aren't given here. A pair of members is compared in the methods that have both. The methods disagree on it if two put it in opposite orders, each by more than any stated margin, and it's otherwise too close to tell if one is within that margin. Signs are counted likewise. A percentage is null where the mean size is within the margin. Agreement between methods doesn't show that they're right.", "quantities": [{"quantity": "the film's gap, in eV", "methods_and_checks": [{"for": ["nothing"], "about": "Single points, in VASP unless another code is named, on r²SCAN+rVV10 structures that the learned potential PET-MAD searched, at 0 K with static nuclei. One-shot HSE06 is HSE06's energy and levels on r²SCAN+rVV10's orbitals, without self-consistency. The crystals' ionisation energies in HSE06, one-shot or self-consistent, against 9 from photoemission on oxides and GaN: 7% off on average (our mark is 10%), and 3 are too large in size; the changes between them are 71% off (mark 50%), and 24 of 27 go the right way. This missed our marks. A search with twice the effort, from another seed, found a lower form, by over 0.02 J/m², in 0 of 40 bare films that keep their phase. The largest gain was 0.00 J/m², or 0% of their mean surface energy. The records give the forms so found, but a film with no such start may have missed as much. One-shot gaps are wider than self-consistent ones by 10% in TiO2, 32% in CeO2, and within 5% of them in our other compounds that had both."}, {"for": ["1 × (OH⁻ added on the polarisation's positive face and H⁺ added on its negative one)"], "about": "Single points, in VASP unless another code is named, on r²SCAN+rVV10 structures that the learned potential PET-MAD searched, at 0 K with static nuclei. One-shot HSE06 is HSE06's energy and levels on r²SCAN+rVV10's orbitals, without self-consistency. The crystals' ionisation energies in HSE06, one-shot or self-consistent, against 9 from photoemission on oxides and GaN: 7% off on average (our mark is 10%), and 3 are too large in size; the changes between them are 71% off (mark 50%), and 24 of 27 go the right way. This missed our marks. A search with twice the effort, from another seed, found a lower form, by over 0.02 J/m², in 3 of 34 films with an ending or moved ions that keep their phase. The largest gain was 0.09 J/m², or 8% of their mean surface energy. The records give the forms so found, but a film with no such start may have missed as much. With hydrogen on the faces, the levels depend on which of several nearly tied arrangements is lowest. In 33 of our first 94 watered films with several forms, those within 0.1 eV of each other differed by over 0.5 eV in the vacuum's step, and by up to 1.9 eV, or 30% of an ionisation energy. One-shot gaps are wider than self-consistent ones by 10% in TiO2, 32% in CeO2, and within 5% of them in our other compounds that had both."}], "members": [{"member": "nothing", "note": "Its faces have over 11 μC/cm² of uncancelled charge.", "r²SCAN+rVV10": 2.41, "one-shot HSE06": 3.61}, {"member": "1 × (OH⁻ added on the polarisation's positive face and H⁺ added on its negative one)", "r²SCAN+rVV10": 4.06, "one-shot HSE06": 5.3}], "agreement": {"margin": 0.05, "one-shot HSE06 against r²SCAN+rVV10": {"on_each_member's_sign": {"agree": 2, "disagree": 0}, "on_each_pair's_order": {"agree": 1, "disagree": 0}, "mean_difference": 1.22, "mean_absolute_difference_as_percent_of_the_mean_size": 37.7, "mean_absolute_difference_in_changes_between_members_as_percent_of_their_mean_size": 2.4}}}, {"quantity": "the vacuum's level beside the polarisation's negative face, over that beside its positive one, in eV", "methods_and_checks": [{"for": ["nothing"], "about": "Single points, in VASP unless another code is named, on r²SCAN+rVV10 structures that the learned potential PET-MAD searched, at 0 K with static nuclei. One-shot HSE06 is HSE06's energy and levels on r²SCAN+rVV10's orbitals, without self-consistency. It hasn't been checked against measurements. A search with twice the effort, from another seed, found a lower form, by over 0.02 J/m², in 0 of 40 bare films that keep their phase. The largest gain was 0.00 J/m², or 0% of their mean surface energy. The records give the forms so found, but a film with no such start may have missed as much."}, {"for": ["1 × (OH⁻ added on the polarisation's positive face and H⁺ added on its negative one)"], "about": "Single points, in VASP unless another code is named, on r²SCAN+rVV10 structures that the learned potential PET-MAD searched, at 0 K with static nuclei. One-shot HSE06 is HSE06's energy and levels on r²SCAN+rVV10's orbitals, without self-consistency. It hasn't been checked against measurements. A search with twice the effort, from another seed, found a lower form, by over 0.02 J/m², in 3 of 34 films with an ending or moved ions that keep their phase. The largest gain was 0.09 J/m², or 8% of their mean surface energy. The records give the forms so found, but a film with no such start may have missed as much. With hydrogen on the faces, the levels depend on which of several nearly tied arrangements is lowest. In 33 of our first 94 watered films with several forms, those within 0.1 eV of each other differed by over 0.5 eV in the vacuum's step, and by up to 1.9 eV, or 30% of an ionisation energy."}], "members": [{"member": "nothing", "note": "Its faces have over 11 μC/cm² of uncancelled charge.", "r²SCAN+rVV10": 2.31, "r²SCAN": 2.31, "PBEsol": 2.08, "LDA": 2.11}, {"member": "1 × (OH⁻ added on the polarisation's positive face and H⁺ added on its negative one)", "r²SCAN+rVV10": -0.64, "r²SCAN": -0.64, "PBEsol": -0.59, "LDA": -0.58}], "agreement": {"margin": 0.05, "all methods": {"on_each_member's_sign": {"agree": 2, "disagree": 0}, "on_each_pair's_order": {"agree": 1, "disagree": 0}}, "r²SCAN against r²SCAN+rVV10": {"on_each_member's_sign": {"agree": 2, "disagree": 0}, "on_each_pair's_order": {"agree": 1, "disagree": 0}, "mean_difference": 0.0, "mean_absolute_difference_as_percent_of_the_mean_size": 0.0, "mean_absolute_difference_in_changes_between_members_as_percent_of_their_mean_size": 0.0}, "PBEsol against r²SCAN+rVV10": {"on_each_member's_sign": {"agree": 2, "disagree": 0}, "on_each_pair's_order": {"agree": 1, "disagree": 0}, "mean_difference": -0.09, "mean_absolute_difference_as_percent_of_the_mean_size": 9.5, "mean_absolute_difference_in_changes_between_members_as_percent_of_their_mean_size": 9.5}, "LDA against r²SCAN+rVV10": {"on_each_member's_sign": {"agree": 2, "disagree": 0}, "on_each_pair's_order": {"agree": 1, "disagree": 0}, "mean_difference": -0.07, "mean_absolute_difference_as_percent_of_the_mean_size": 8.8, "mean_absolute_difference_in_changes_between_members_as_percent_of_their_mean_size": 8.8}}}, {"quantity": "the polar shift in the film's middle, as a percentage of the crystal's", "methods_and_checks": [{"for": ["nothing"], "about": "Single points, in VASP unless another code is named, on r²SCAN+rVV10 structures that the learned potential PET-MAD searched, at 0 K with static nuclei. One-shot HSE06 is HSE06's energy and levels on r²SCAN+rVV10's orbitals, without self-consistency. It hasn't been checked against measurements. A search with twice the effort, from another seed, found a lower form, by over 0.02 J/m², in 0 of 40 bare films that keep their phase. The largest gain was 0.00 J/m², or 0% of their mean surface energy. The records give the forms so found, but a film with no such start may have missed as much."}, {"for": ["1 × (OH⁻ added on the polarisation's positive face and H⁺ added on its negative one)"], "about": "Single points, in VASP unless another code is named, on r²SCAN+rVV10 structures that the learned potential PET-MAD searched, at 0 K with static nuclei. One-shot HSE06 is HSE06's energy and levels on r²SCAN+rVV10's orbitals, without self-consistency. It hasn't been checked against measurements. A search with twice the effort, from another seed, found a lower form, by over 0.02 J/m², in 3 of 34 films with an ending or moved ions that keep their phase. The largest gain was 0.09 J/m², or 8% of their mean surface energy. The records give the forms so found, but a film with no such start may have missed as much. With hydrogen on the faces, the levels depend on which of several nearly tied arrangements is lowest. In 33 of our first 94 watered films with several forms, those within 0.1 eV of each other differed by over 0.5 eV in the vacuum's step, and by up to 1.9 eV, or 30% of an ionisation energy."}], "members": [{"member": "nothing", "note": "Its faces have over 11 μC/cm² of uncancelled charge.", "r²SCAN+rVV10": 75.0}, {"member": "1 × (OH⁻ added on the polarisation's positive face and H⁺ added on its negative one)", "r²SCAN+rVV10": 104.0}]}]}